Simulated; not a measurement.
{"formula": "Zn2GaPN4", "space_group": "I-4", "property": "point defect", "of": {"defect": "Si on Ga's site"}, "method": {"name": "HSE06 supercell at one k-point, with the atoms held where r²SCAN left them after a search in PBEsol, and corrected for its size", "program": "VASP 6.6.1, with our DFT code for the band gap and the permittivities, and pydefect 0.10.1 for the correction", "known_error": "Twenty donors' levels were 0.13 eV from measured ones on average, but the eight deeper than 0.1 eV were 0.3 off and the worst 1.2."}, "notes": ["Charges from +1 to −1 were calculated, in a supercell of 80 atoms whose images lie 9.6 Å apart. There, at one mean-value k-point, away from Γ, VASP relaxed eight defect structures with PBEsol, and then, with r²SCAN, the best at each charge that the defect held. A relaxation stops, often at its first step in the second functional, once it is predicted to gain under 4 meV more in the first or 8 meV in the second, and that gain is counted. One that runs out of steps may have up to 50 meV left. The size correction (after Kumagai and Oba) uses a static permittivity of 9.9 to 10.0 by axis.", "Only the nearest neighbours are listed, so longer bonds may be left out.", "The remaining notes are on the crystal's structure and ground state.", "The gap in r²SCAN is typically 20 to 30% too narrow, by our tests."], "caution": "Some of these results are doubtful; see the notes after them.", "structure": {"cell": {"a": 4.471, "c": 8.479}, "sites": [["Zn", "2a", 0, 0, 0], ["Zn", "2c", 0, 0.5, 0.25], ["Ga", "2b", 0, 0, 0.5], ["P", "2d", 0, 0.5, 0.75], ["N", "8g", 0.2047, 0.7216, 0.6363]], "relaxed_in": "r²SCAN", "starting_structure": "a calculated one from the Alexandria database"}, "values": {"host_band_gap_eV": 3.88, "stable_charges": [1, 0], "transition_levels": [{"charges": "+1/0", "above_valence_band_eV": 3.84, "below_conduction_band_eV": 0.04, "kind": "shallow donor"}]}, "ground_state": {"method": "r²SCAN", "program": "our DFT code", "energy_above_hull_meV_per_atom": 12, "magnetic_order": "none"}, "notes_on_the_results": {"notes": ["VASP then ran HSE06 on two of the defect's structures and on the perfect cell, with the atoms held. Those are the states that were stable in r²SCAN or might become so, and the hybrid hasn't tested any other charge. The valence-band top is the perfect cell's highest level, moved by r²SCAN's step from its k-point to the true top, and the gap of 3.9 eV is HSE06's by our DFT code.", "As the Fermi level rises through the gap, the defect's charge goes from +1 to 0. (+1/0) is shallow: no deeper state of its electron was found, and a hydrogen-like model with a calculated band mass of 0.3 free-electron masses binds it by roughly 0.041 eV. No negative state was found to be stable in the gap.", "Counting from the valence-band top, the study from r²SCAN's energies, in the same gap, has (+1/0) shallow, about 0.041 eV from the conduction-band bottom by a hydrogen-like model.", "At a charge of +1, it has 4 N at 1.77 Å, where Ga had 4 N at 1.93 Å.", "In HSE06 some of the charge is in a band at a charge of 0, so that state is left out.", "At a charge of −1 the extra electrons spread widely from each of the search's usual starting structures that settled in PBEsol, whose conduction band lies too low. So three distorted starting structures were relaxed again at a k-point where that band lies 0.96 eV higher. The lowest structure that kept those electrons localised was relaxed in r²SCAN at the usual k-point, and kept them there too.", "These further numbers aren't settled. A state at a charge of 0 isn't counted, since some of the charge is in a band. If it is counted, then by HSE06's own states, at +1 and 0, (+1/0) lies 0.33 eV inside the conduction band. The energy of so spread an electron depends on the cell. At its one k-point, the perfect crystal's lowest empty level lies 0.70 eV above the conduction-band bottom, and the electron gains up to 0.15 eV by exchange with itself.", "A shallow level's depth isn't the hybrid's own, since the model takes its mass and permittivity from the study in r²SCAN. HSE06 often makes so wide a gap too narrow, by a few tenths of an eV or, in the widest, by over 2 eV, so levels may lie further from one edge or both than is given, and one just inside the true gap may be missed.", "The remaining notes are on the crystal's structure and ground state.", "The crystal lies 12 meV per atom above another structure of this formula, one from our own calculations in space group Pc."]}, "run_times": {"this_property": ["Our DFT code, r²SCAN single point (8 atoms, 5×5×5 k-mesh): 6 s on 4 vCPUs (AMD EPYC).", "Our DFT code, HSE06 single point with band energies (8 atoms, 5×5×5 k-mesh, bands at 3 k-points): 32 s on 16 vCPUs (AMD EPYC).", "Our DFT code, r²SCAN single point with band energies (8 atoms, 245 k-points, bands at 4 k-points): 9 s on 4 vCPUs (AMD EPYC).", "Our DFT code, r²SCAN DFPT Γ-point phonons, permittivity and Born charges with their ground state (8 atoms, 5×5×5 k-mesh, further k-points of its own for the field's response): 9 s on 16 vCPUs (AMD EPYC).", "pydefect, finite-size charge corrections, 9 runs: 2 to 3 s each on 4 vCPUs (AMD EPYC), summing to 21 s.", "Its runs, timed or not, include those on the perfect crystal, and the semilocal search for the defect's structures."]}}